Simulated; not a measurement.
{"material": "Zn0.67Mg0.33O with La on 8.33% of the cation sites and compensating vacancies on 4.17% of the cation sites, stress-free", "wanted": "its permittivity, stiffness and piezoelectric constants", "series": ["Zn0.67Mg0.33O with 4 X on cation sites and 2 cation vacancies, in a cell of 48 formula units, stress-free: the element X changes", "Zn0.67Mg0.33O with 2n La on cation sites and n cation vacancies, in a cell of 48 formula units, stress-free: the number n changes"], "method": "Plane-wave PAW DFT in our DFT code, at 0 K, in a neutral periodic cell of 48 formula units, Zn26Mg16La4O48, with a smooth cutoff centred at 570 eV (510 in HSE06). Structures were searched with the learned potential PET-MAD, and relaxed on the forces of r²SCAN+rVV10. The cations are in one fixed quasi-random arrangement. Vacancies and guest anions are on the lowest sites that a search of the stress-free phase found. The cell's a and c are relaxed, and it keeps its hexagonal shape. Values in r²SCAN, PBEsol, LDA and HSE06 are each relaxed again in that functional, on its own lattice. Gaps are between the last filled and the first empty level on four k-points that include Γ, after a search for lower electronic states. Optical permittivities and Born charges are by perturbation theory, on k-points that our DFT code refines. The ions' harmonic response, the stiffness and the Berry phases are by finite differences on a shifted 2×2×2 k-mesh, and in HSE06 on those four points.", "definitions": "Permittivities are relative and at fixed strain, stiffnesses are at fixed field, and piezoelectric constants are the proper ones. All are those of one domain, with no part from moving walls, hopping defects or a change of phase. Axis 3 is c, from a cation to the anion that it bonds along c, and the tensors are averaged about it. d33f = e33/C33 and e31f = e31 − e33·C13/C33 are a clamped film's, kt² = e33²/(e33² + ε₀·ε33·C33), and the sound speed is the longitudinal one at open circuit. The effective polar frequency is that at which one vibration with all the Born charges' strength would give the ions' part of the permittivity. The shifts are means along axis 3, for a field or a strain along it, and linearity is tested only there. Coordinations are Hoppe's effective ones.", "known_errors": ["Mean errors of r²SCAN+rVV10 against measurements at room temperature, with marks that were set beforehand: undoped wurtzites' stiffness, 5% on 15 values (mark 10%); undoped wurtzites' piezoelectric constants, 17% on 6 values (mark 20%); undoped wurtzites' static permittivity, 8% on 5 values (mark 15%); d33 in wurtzite alloys other than AlScN, 57% on 4 values (mark 30%), which misses; their gain in d33, 37% on 6 changes with doping (mark 50%); wurtzites' optical permittivity, 12% on 11 values (mark 10%) and 37% on 5 changes with doping (mark 50%), which misses.", "For ZnO and its alloys alone, the sizes were off by these amounts: static permittivity +12 to +18% (2 values); constants e +9 to +43% (3 values); constants d +71 to +122% (2 values); stiffness −19 to +14% (5 values); optical permittivity +13 to +20% (7 values).", "Most alloys' measured values are films' or resonators', and laboratories differ by up to about half, so that error may not all be the method's. Strained films, GaN's piezoelectric constants and hosts other than AlN, GaN and ZnO weren't checked against measurements.", "Against denser k-meshes, in three alloys, the semilocal permittivities, stiffnesses and e33 moved by 0.2% at most, and the shears' e by under 2%.", "In 8 polar cells VASP, along our DFT code's patterns of shifts, differed on average by 12.6% in the ions' part of ε33, 1.2% in e33 and 0.3% in C33.", "In 12 nitride alloys, the standard deviation between two or three quasi-random arrangements was 0 to 8% in e33, 1 to 12% in d33f and 0 to 5% in ε33."], "phases": {"wurtzite": {"static_permittivity_33": {"r²SCAN+rVV10": 11.48, "r²SCAN": 11.97, "PBEsol": 12.7, "LDA": 11.64, "HSE06": 11.14}, "static_permittivity_11": {"r²SCAN+rVV10": 10.72, "r²SCAN": 10.88, "PBEsol": 11.4, "LDA": 10.65, "HSE06": 9.08}, "optical_permittivity_33": {"r²SCAN+rVV10": 3.77, "r²SCAN": 3.73, "PBEsol": 4.17, "LDA": 4.11, "HSE06": 3.43}, "optical_permittivity_11": {"r²SCAN+rVV10": 3.68, "r²SCAN": 3.65, "PBEsol": 4.06, "LDA": 4.01, "HSE06": 3.37}, "e33_C_per_m2": {"r²SCAN+rVV10": 1.5, "r²SCAN": 1.63, "PBEsol": 1.64, "LDA": 1.48, "HSE06": 1.25}, "e31_C_per_m2": {"r²SCAN+rVV10": -0.67, "r²SCAN": -0.56, "PBEsol": -0.54, "LDA": -0.69, "HSE06": -0.73}, "e15_C_per_m2": {"r²SCAN+rVV10": -0.87, "r²SCAN": -0.86, "PBEsol": -0.85, "LDA": -0.82, "HSE06": -0.65}, "d33_pm_per_V": {"r²SCAN+rVV10": 19.6, "r²SCAN": 20.4, "PBEsol": 21.8, "LDA": 19.1, "HSE06": 16.0}, "d31_pm_per_V": {"r²SCAN+rVV10": -9.4, "r²SCAN": -8.9, "PBEsol": -9.3, "LDA": -9.3, "HSE06": -8.1}, "d15_pm_per_V": {"r²SCAN+rVV10": -24.7, "r²SCAN": -24.4, "PBEsol": -25.8, "LDA": -22.9, "HSE06": -17.0}, "d33f_pm_per_V": {"r²SCAN+rVV10": 8.98, "r²SCAN": 10.73, "PBEsol": 11.79, "LDA": 8.54, "HSE06": 7.73}, "e31f_C_per_m2": {"r²SCAN+rVV10": -1.51, "r²SCAN": -1.45, "PBEsol": -1.42, "LDA": -1.53, "HSE06": -1.37}, "thickness_coupling_kt2_percent": {"r²SCAN+rVV10": 11.7, "r²SCAN": 14.1, "PBEsol": 14.6, "LDA": 10.9, "HSE06": 8.9}, "C33_GPa": {"r²SCAN+rVV10": 167, "r²SCAN": 152, "PBEsol": 139, "LDA": 173, "HSE06": 162}, "C11_GPa": {"r²SCAN+rVV10": 166, "r²SCAN": 161, "PBEsol": 149, "LDA": 171, "HSE06": 165}, "C12_GPa": {"r²SCAN+rVV10": 100, "r²SCAN": 92, "PBEsol": 84, "LDA": 104, "HSE06": 89}, "C13_GPa": {"r²SCAN+rVV10": 94, "r²SCAN": 83, "PBEsol": 75, "LDA": 98, "HSE06": 83}, "C44_GPa": {"r²SCAN+rVV10": 35, "r²SCAN": 35, "PBEsol": 33, "LDA": 36, "HSE06": 39}, "sound_speed_along_c_km_per_s": {"r²SCAN+rVV10": 6.22, "r²SCAN": 6.05, "PBEsol": 5.79, "LDA": 6.22, "HSE06": 6.11}, "gap_eV": {"r²SCAN+rVV10": 2.2, "r²SCAN": 2.21, "PBEsol": 1.64, "LDA": 1.78, "HSE06": 3.22}, "lattice_constants_A": {"r²SCAN+rVV10": [3.274, 5.216], "r²SCAN": [3.285, 5.234], "PBEsol": [3.282, 5.23], "LDA": [3.24, 5.166], "HSE06": [3.299, 5.251]}, "what_explains_them_in_r²SCAN+rVV10": {"c_over_a": 1.593, "mean_u": 0.3864, "least_and_most_buckling_of_a_column_A": [0.41, 0.73], "volume_per_cation_site_A3": 24.21, "density_g_per_cm3": 4.875, "by_element": {"Zn": {"coordination": 4.0, "bond_A": 1.975, "bader_charge_e": 1.27, "born_charge_11_33_e": [2.01, 2.04], "shift_against_O_pm_per_MV_per_cm": 0.4, "shift_against_O_pm_per_percent_of_strain": 1.22}, "Mg": {"coordination": 4.1, "bond_A": 1.98, "bader_charge_e": 1.73, "born_charge_11_33_e": [1.89, 2.03], "shift_against_O_pm_per_MV_per_cm": 0.5, "shift_against_O_pm_per_percent_of_strain": 1.81}, "La": {"coordination": 4.4, "bond_A": 2.337, "bader_charge_e": 2.07, "born_charge_11_33_e": [3.77, 4.13], "shift_against_O_pm_per_MV_per_cm": 0.68, "shift_against_O_pm_per_percent_of_strain": 0.78}, "O": {"coordination": 3.7, "bond_A": 1.986, "bader_charge_e": -1.44, "born_charge_11_33_e": [-2.03, -2.13]}}, "largest_shear_stress_that_the_held_shape_leaves_GPa": 0.9, "vacancies'_and_guest_anions'_sites": [{"what": "cation vacancy", "bonded_sites": ["O", "O", "O", "O"], "nearest_dopant_A": 3.3, "nearest_vacancy_A": 3.3}, {"what": "cation vacancy", "bonded_sites": ["O", "O", "O", "O"], "nearest_dopant_A": 3.2, "nearest_vacancy_A": 3.3}], "effective_polar_frequency_11_33_per_cm": [321, 321], "ions'_part_of_the_permittivity_33": {"linear": 7.71, "between fields of ±1 MV/cm": 7.71}, "with_the_ions_clamped": {"e33_C_per_m2": -0.45, "C33_GPa": 272}, "ions'_part_of_e33_C_per_m2": {"linear": 1.94, "between strains of ±0.5%": 1.95}}}}, "changes": {"from": "ZnO with Mg on 33.3% of the cation sites, stress-free", "the wurtzite phase's static permittivity along c": {"r²SCAN+rVV10": 3.26, "r²SCAN": 3.65, "PBEsol": 3.68, "LDA": 3.15, "HSE06": 3.08, "methods_agree_on_the_sign": "yes"}, "the wurtzite phase's e33, in C/m²": {"r²SCAN+rVV10": 0.05, "r²SCAN": 0.24, "PBEsol": 0.26, "LDA": 0.03, "HSE06": -0.06, "methods_agree_on_the_sign": "no"}, "the wurtzite phase's d33 with its plane clamped, in pm/V": {"r²SCAN+rVV10": 1.63, "r²SCAN": 3.69, "PBEsol": 4.53, "LDA": 1.52, "HSE06": 1.08, "methods_agree_on_the_sign": "yes"}, "the wurtzite phase's thickness coupling kt², in %": {"r²SCAN+rVV10": -1.1, "r²SCAN": 2.4, "PBEsol": 3.4, "LDA": -1.0, "HSE06": -2.0, "methods_agree_on_the_sign": "no"}, "the wurtzite phase's C33, in GPa": {"r²SCAN+rVV10": -30, "r²SCAN": -45, "PBEsol": -51, "LDA": -33, "HSE06": -36, "methods_agree_on_the_sign": "yes"}}, "r²SCAN+rVV10_structure_of_the_wurtzite_phase": {"cell_A": [[9.823, 0.0, 0.0], [0.0, 11.342, 0.0], [0.0, 0.0, 10.432]], "fractional_positions": {"Zn": "0.0056 0.9906 0.9972; 0.1715 0.2345 0.0183; 0.0045 0.1543 0.2619; 0.0028 0.9942 0.4980; 0.1707 0.2481 0.4990; 0.0032 0.1640 0.7461; 0.1811 0.9241 0.2421; 0.0000 0.4862 0.5159; 0.0023 0.6687 0.7595; 0.1712 0.9213 0.7526; 0.3457 0.1651 0.2495; 0.5087 0.4058 0.2709; 0.5052 0.2321 0.4956; 0.5051 0.9053 0.2299; 0.5061 0.7539 0.4935; 0.5033 0.9191 0.7508; 0.8480 0.2292 0.0197; 0.6624 0.1639 0.2485; 0.6708 0.9919 0.4910; 0.8363 0.2489 0.4982; 0.6708 0.1577 0.7435; 0.8237 0.9249 0.2421; 0.6803 0.5012 0.4774; 0.8317 0.7507 0.5208; 0.6610 0.6753 0.7419; 0.8377 0.9235 0.7514", "Mg": "0.1764 0.4090 0.2373; 0.0117 0.5040 0.0322; 0.1846 0.7451 0.9821; 0.1687 0.7545 0.5215; 0.3401 0.0021 0.9949; 0.5072 0.2540 0.9821; 0.3361 0.9925 0.4891; 0.3391 0.1541 0.7441; 0.5019 0.4139 0.6866; 0.3411 0.6765 0.2632; 0.3321 0.5019 0.4669; 0.3442 0.6717 0.7321; 0.6707 0.0022 0.9915; 0.8317 0.4095 0.2271; 0.8249 0.7452 0.9827; 0.6644 0.6712 0.2545", "La": "0.1998 0.4250 0.7971; 0.0007 0.6936 0.2657; 0.4986 0.5664 0.0204; 0.7828 0.4230 0.8138", "O": "0.0029 0.9891 0.1903; 0.1698 0.2348 0.2065; 0.0034 0.1600 0.4499; 0.1626 0.4110 0.4408; 0.0047 0.9976 0.6880; 0.1745 0.2404 0.6913; 0.0096 0.1581 0.9397; 0.1733 0.4075 0.0134; 0.0060 0.5035 0.2169; 0.1959 0.7593 0.1737; 0.0033 0.6627 0.4838; 0.1662 0.9082 0.4333; 0.9944 0.4995 0.7142; 0.1687 0.7527 0.7059; 0.0047 0.6643 0.9579; 0.1752 0.9158 0.9407; 0.3438 0.0025 0.1848; 0.5039 0.2538 0.1789; 0.3355 0.1595 0.4388; 0.5059 0.4048 0.4623; 0.3345 0.9935 0.6779; 0.5028 0.2380 0.6840; 0.3359 0.1697 0.9343; 0.5214 0.4040 0.8852; 0.3456 0.5047 0.2467; 0.5018 0.7387 0.1869; 0.3291 0.6788 0.4493; 0.5042 0.9160 0.4257; 0.3435 0.5122 0.6586; 0.5042 0.7594 0.6814; 0.3142 0.6327 0.9100; 0.5048 0.9375 0.9304; 0.6631 0.0030 0.1810; 0.8382 0.2332 0.2067; 0.6733 0.1589 0.4375; 0.8411 0.4111 0.4319; 0.6728 0.9956 0.6804; 0.8357 0.2448 0.6902; 0.6801 0.1710 0.9355; 0.8568 0.4020 0.0161; 0.6603 0.5033 0.2147; 0.8086 0.7610 0.1722; 0.6764 0.6739 0.4394; 0.8404 0.9072 0.4330; 0.6577 0.5178 0.6620; 0.8377 0.7547 0.7061; 0.6942 0.6300 0.9177; 0.8361 0.9158 0.9394"}}, "run_times": ["one phase's search with PET-MAD, and its r²SCAN+rVV10 relaxations in our DFT code, 2 runs (94 atoms): 842 to 2,511 s each on 4 vCPUs (AMD EPYC).", "r²SCAN+rVV10 relaxations and responses to fields and strains, for 1 phase, in our DFT code (94 atoms): 4,807 s on 16 vCPUs (Intel Xeon).", "the phases relaxed again in r²SCAN, in our DFT code, with steps from PET-MAD (94 atoms): 110 s on 8 vCPUs (Intel Xeon).", "r²SCAN relaxations and responses to fields and strains, for 1 phase, in our DFT code (94 atoms): 2,868 s on 16 vCPUs (AMD EPYC).", "the phases relaxed again in PBEsol, in our DFT code, with steps from PET-MAD (94 atoms): 146 s on 8 vCPUs (Intel Xeon).", "PBEsol relaxations and responses to fields and strains, for 1 phase, in our DFT code (94 atoms): 9,032 s on 16 vCPUs (Intel Xeon).", "the phases relaxed again in LDA, in our DFT code, with steps from PET-MAD (94 atoms): 68 s on 8 vCPUs (Intel Xeon).", "LDA relaxations and responses to fields and strains, for 1 phase, in our DFT code (94 atoms): 2,654 s on 16 vCPUs (Intel Xeon).", "HSE06 relaxations and responses to fields and strains, for 1 phase, in our DFT code (94 atoms): 9,325 s on 16 vCPUs (AMD EPYC)."]}